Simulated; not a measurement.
{"formula": "Sr3TcN3", "space_group": "R-3", "property": "optical response and colour of a metal", "method": {"name": "r²SCAN", "program": "dft", "known_error": "In our tests on 21 metals, its reflectance near 633 nm missed the measured one by 4 percentage points in the median, but by 19 to 28 in copper, TiN and AuAl₂, and in an earlier test by 38 in VN."}, "notes": ["The spectrum is that of independent particles, without local fields or spin–orbit coupling. The free electrons' damping isn't calculated, but taken as 0.1 eV. The transitions between bands are smeared by 0.1 eV, and their lifetimes, which would smooth peaks and dips, are left out.", "A reflectance is a flat surface's at normal incidence, and the colour is that of its mirror reflection in daylight. They and ε are means over polarisations. The film is free-standing and has that mean ε, and the sunlight is AM1.5G. The sphere is far smaller than the wavelength, and a value for a range is a mean over photon energy. The dip is the lowest clear local minimum from 390 to 750 nm, and its place is only rough."], "caution": "Some of these results are doubtful; see the notes after them.", "structure": {"cell": {"a": 9.597, "c": 10.021}, "sites": [["Sr", "18f", 0.0511, 0.2705, 0.1608], ["Tc", "6c", 0, 0, 0.3817], ["N", "18f", 0.0392, 0.2028, 0.6795]], "relaxed_in": "r²SCAN", "starting_structure": "a guess, made by putting other elements into another crystal's structure, and relaxing or resizing it with learned potentials"}, "values": {"unscreened_plasma_energy_of_free_electrons_eV": null, "polarisation_of_plasmon_and_onset": "none, as they are those of the mean ε", "lowest_plasmon_eV": null, "interband_onset_eV": null, "reflectance_percent": {"450 nm": 25, "550 nm": 20, "633 nm": 23, "650 nm": 25}, "permittivity_at_633_nm": {"ε1": 3.5, "ε2": 4.8}, "dip_in_reflectance": {"wavelength_nm": 570, "reflectance_percent": 19}, "interband_ε2": {"0.5 eV": 26, "0.75 eV": 8.6, "1 eV": 5.5, "1.25 eV": 14, "1.5 eV": 5.6, "2 eV": 4.6, "3 eV": 5.7, "5 eV": 4.4}, "colour_CIELAB": {"L*": 52, "a*": 6, "b*": -8, "C*": 10}, "sunlight_absorbed_by_an_opaque_piece_percent": 71, "daylight_through_a_10_nm_film_percent": 67, "width_of_hyperbolic_range_eV": 0.0, "absorption_of_a_small_sphere_in_water_um2_per_um3": {"400 to 700 nm": 13, "700 to 1350 nm": 8.5}, "mean_interband_ε2_from_800_to_2500_nm": 9.7}, "ground_state": {"method": "r²SCAN", "program": "dft", "energy_above_hull_meV_per_atom": 0, "magnetic_order": "none"}, "notes_on_the_results": {"notes": ["In this method it is a semimetal, whose few free carriers depend on how the Fermi level is smeared. Their plasma energy comes out about 0.7 eV, which is too rough to count as a value, and the plasmon gets none either.", "Up to 8 eV, the mean ε₂ of the transitions between bands has local peaks of 14 at 1.2 eV, 6.2 at 4.2 eV and 5.7 at 5.7 eV. It is already over 1 at 0.3 eV, the lowest energy that is looked at, so no onset is given.", "Between 0.5 and 5 eV, a small sphere of it in water absorbs with its most prominent peak at 1.91 eV, where its cross-section for each volume is 14 μm² per μm³ and ε is 1.9 + 4.8i for the polarisation that absorbs most. By 5 eV that cross-section has risen further, to 36. The sphere's plasmon needs ε₁ near −3.5 and a small ε₂.", "From 0.48 eV to 0.74 eV, ε₁ is negative for one polarisation and positive for another, and that is the widest of several such stretches. But to count as hyperbolic it has to be larger in size than ε₂ in both, and no such range is 0.05 eV wide. Within that stretch it comes nearest at 0.56 eV, where ε is −6.5 + 20i across c and 3.4 + 9.4i along c.", "The remaining notes are on the crystal's structure and ground state.", "The ground state's bands, in r²SCAN, touch or overlap only slightly, and that functional can close a real gap."]}, "run_times": {"this_property": ["r²SCAN single point with independent-particle optics (14 atoms, 250 k-points, 178 bands, k·p interpolation between the k-points): 23 s on 16 vCPUs (AMD EPYC)."]}}